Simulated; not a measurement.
{"formula": "Hf5VN6", "space_group": "C2/m", "property": "relaxed structure and formation energy", "method": {"name": "r²SCAN", "program": "dft", "known_error": "On magnetic metals in our tests, it missed measured formation enthalpies by 0.08 eV per atom and volumes by 2% on average. Its competing phases and elements may have used any of our builds. Put on one zero, their energies agreed within 0.13 meV per atom in nine of ten, but about one magnetic run in fifty ended in another state."}, "notes": ["A learned potential took the relaxation's first steps, and DFT finished it. No distortion of lower symmetry was looked for, except any that an order of spins or orbitals brings, so the crystal may be unstable against one.", "The values with spin–orbit coupling rest on a further run, with no atom moved and the spins started along c. All the others leave it out.", "The hull is built from a list of measured and predicted phases of these elements, in the same method. Most of those were relaxed by a learned potential and then loosely by DFT, which in a few left the potential's cell as it was.", "In our tests the cohesive energies of 22 transition metals missed by 0.4 eV per atom on average, and a compound carries its elements' errors in proportion.", "The states at the Fermi level are averaged over about 0.1 eV.", "A label such as Hf1 counts that element's sites, in the structure's order.", "The formation energy is relative to hcp Hf, bcc V and N₂ molecules.", "Our list of phases has no other structure of this formula, so none was compared.", "r²SCAN can give a metal moments that are too large, or that the real one lacks, and can choose the wrong order."], "structure": {"cell": {"a": 5.498, "b": 9.536, "c": 5.49, "beta": 109.44}, "sites": [["Hf", "2a", 0, 0, 0], ["Hf", "4g", 0, 0.3386, 0], ["Hf", "4h", 0, 0.1654, 0.5], ["V", "2d", 0, 0.5, 0.5], ["N", "4i", 0.2504, 0, 0.7459], ["N", "8j", 0.2505, 0.1664, 0.2497]], "relaxed_in": "r²SCAN", "before_relaxation": {"source": "a calculated one from the Alexandria database", "space_group": "C2/m", "cell": {"a": 5.504, "b": 9.524, "c": 5.483, "beta": 109.41}, "sites": [["Hf", "2a", 0, 0, 0], ["Hf", "4g", 0, 0.3378, 0], ["Hf", "4h", 0, 0.1666, 0.5], ["V", "2d", 0, 0.5, 0.5], ["N", "4i", 0.2492, 0, 0.7483], ["N", "8j", 0.2489, 0.1679, 0.249]]}}, "values": {"formation_energy_eV_per_atom": -1.789, "energy_above_hull_meV_per_atom": 35, "cohesive_energy_eV_per_atom": 7.22, "band_gap_eV": 0.0, "states_at_fermi_level_per_eV_per_atom": 0.34, "unenhanced_sommerfeld_coefficient_mJ_per_K2_per_mol_of_atoms": 0.8, "density_g_per_cm3": 12.57, "volume_Å3_per_atom": 11.31, "magnetic_order": "antiferromagnetic", "kind_of_order_is_decided_in_this_method": true, "net_moment_μB_per_formula_unit": 0.0, "formation_energy_with_spin_orbit_eV_per_atom": -1.784, "band_gap_with_spin_orbit_eV": 0.0, "states_at_fermi_level_with_spin_orbit_per_eV_per_atom": 0.34, "dimensions_of_bonding": 3, "is_polar": false, "nearest_neighbours_Å": {"Hf–N": 2.22, "V–N": 2.22}, "neighbours": {"Hf1": "6 N (4 at 2.24 and 2 at 2.26 Å), 10 Hf (4 at 3.15, 4 at 3.17 and 2 at 3.23 Å) and 2 V at 3.17 Å [HfN₆ octahedron]", "Hf2": "6 N (2 at 2.22, 2 at 2.24 and 2 at 2.28 Å), 10 Hf at 3.08 to 3.23 Å and 2 V at 3.15 Å [HfN₆ octahedron]", "Hf3": "6 N (2 at 2.23, 2 at 2.25 and 2 at 2.26 Å), 9 Hf at 3.15 to 3.20 Å and 3 V (2 at 3.17 and 1 at 3.19 Å) [HfN₆ octahedron]", "V": "6 N (2 at 2.22 and 4 at 2.24 Å) and 12 Hf (4 at 3.15, 6 at 3.17 and 2 at 3.19 Å) [VN₆ octahedron]", "N1": "5 Hf (2 at 2.22, 2 at 2.23 and 1 at 2.26 Å) and 1 V at 2.22 Å", "N2": "5 Hf at 2.24 to 2.28 Å and 1 V at 2.24 Å"}, "lowest_mixture_of_other_formulas": [{"formula": "HfN", "space_group": "P6_3/mmc", "share_of_atoms": 0.833, "formation_energy_eV_per_atom": -1.918, "structure_is_from": "OQMD"}, {"formula": "VN", "space_group": "P-6m2", "share_of_atoms": 0.167, "formation_energy_eV_per_atom": -1.355, "structure_is_from": "the Materials Project"}], "energy_above_that_mixture_meV_per_atom": 35}, "notes_on_the_results": {"notes": ["Through their 6 N, Hf1 and Hf2 each share edges with 10 Hf and 2 V, and corners with 4 Hf (Hf–N–Hf 178 to 180°) and 2 V. Through its 6 N, Hf3 shares edges with 9 Hf and 3 V, and corners with 6 Hf (Hf–N–Hf 178 to 180°). Through its 6 N, V shares edges with 12 Hf, and corners with 6 Hf.", "The HfN in the mixture lies 39 meV per atom below a measured form, which is in space group Fm-3m (COD 1539063)."]}, "run_times": {"relaxation_and_ground_state": ["The learned potential PET-OMat, first guess at the structure, which DFT may not use (12 atoms): 10 s on 4 vCPUs (AMD EPYC).", "r²SCAN single point, 2 runs (12 atoms): 19 s (80 k-points, spin-polarised) and 20 s (294 k-points, light settings) on 4 vCPUs (AMD EPYC).", "r²SCAN single point, 13 runs (spin-polarised): from 12 s (12 atoms, 294 k-points, light settings) to 2.2 min (48 atoms, 192 k-points) on 16 vCPUs (AMD EPYC), summing to 8.7 min.", "r²SCAN relaxation, 5 runs (spin-polarised): from 43 s (12 atoms, 288 k-points, 6 steps) to 2.3 min (24 atoms, 384 k-points, 4 steps) on 16 vCPUs (AMD EPYC), summing to 6.8 min.", "r²SCAN single point with band energies (48 atoms, 192 k-points, bands at 144 k-points, spin-polarised): 5.1 min on 16 vCPUs (AMD EPYC).", "r²SCAN single point with density of states (48 atoms, 36 k-points, 288-point k-mesh for the density of states, spin-polarised): 1.9 min on 16 vCPUs (AMD EPYC).", "r²SCAN+SOC single point with density of states (48 atoms, 36 k-points, 288-point k-mesh for the density of states): 7.0 min on 16 vCPUs (AMD EPYC).", "Together these used 7.9 vCPU-hours."]}}